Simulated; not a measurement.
{"formula": "NiAu2GaO4", "space_group": "P-3m1", "property": "magnetic moments under pressure", "method": {"name": "r²SCAN+U (U = 2.4 eV on Ni), from cells of slightly less and more volume with the shape and atoms relaxed, at 0 K", "program": "dft", "known_error": "In our tests of r²SCAN on three strongly magnetic metals, the net moment's fall with pressure was within 12% of the measured one in two of them, but three times too small in YFe₂, and in 29 crystals whose d ln m/d ln V was 1 or more, another meta-GGA found no magnetic order in half, and typically differed by a factor of two in the rest."}, "notes": ["The values leave out spin–orbit coupling.", "The remaining notes are on the crystal's structure and ground state.", "r²SCAN+U can choose the wrong magnetic order, or give one to a crystal that really has none."], "caution": "The crystal's structure or ground state is in some doubt; see the notes after the results.", "structure": {"cell": {"a": 2.99, "c": 12.189}, "sites": [["Ni", "1a", 0, 0, 0], ["Au", "2d", "1/3", "2/3", 0.2463], ["Ga", "1b", 0, 0, 0.5], ["O", "2d", "1/3", "2/3", 0.0827], ["O", "2d", "1/3", "2/3", 0.4184]], "relaxed_in": "r²SCAN+U (U = 2.4 eV on Ni)", "starting_structure": "a calculated one from the Open Quantum Materials Database"}, "values": {"log_moment_slope_with_log_volume": 0.54, "hydrostatic_bulk_modulus_GPa": 167}, "ground_state": {"method": "r²SCAN+U", "program": "dft", "energy_above_hull_meV_per_atom": 3, "magnetic_order": "antiferromagnetic"}, "notes_on_the_results": {"notes": ["With 2% less and more volume (steps of 0.02 in ln V), and the shape and atoms relaxed, in the same magnetic order, the pressure changes by +3.49 and −3.17 GPa, which is a bulk modulus of 167 GPa. Each 1% of volume changes a by 0.43% and c by 0.13%.", "The integral of the spin density's size, which is 0.23 μB per atom, changes by −1.07% when squeezed and by +1.08% when stretched, so d ln m/d ln V is 0.54.", "The remaining notes are on the crystal's structure and ground state.", "In its magnetic order, a distortion strains the crystal by up to 0.7% and shifts atoms by up to 0.03 Å, which is averaged out in the structure that is given.", "The crystal comes out as a metal with its U, which suits insulators: a U favours moments, and an order of charges or orbitals that would open a gap can be missed."]}, "run_times": {"this_property": ["r²SCAN+U relaxation in a fixed cell, 9 runs (16 atoms, 480 k-points, spin-polarised): from 28 s (1 step) to 56 s (4 steps) on 16 vCPUs (AMD EPYC), summing to 6.9 min."]}}